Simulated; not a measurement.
{"formula": "K2Li(NH2)3", "space_group": "P4_2/m", "property": "Seebeck coefficient against doping and temperature", "of": {"carriers": "electrons"}, "method": {"name": "Boltzmann equation at a constant relaxation time, on r²SCAN's bands with spin–orbit coupling", "program": "The DFT code and BoltzTraP2 26.3.1", "known_error": "In our only tests with gaps over 1 eV in r²SCAN, on three oxides and TiCoSb, whose gaps reach 2.2 eV, it fell short of all 14 measured coefficients, typically by a third. Our checks add no k-points between the lines that a note describes, so a value can occasionally be off by several times what they show, above all where many bands cross near an edge, as in a supercell."}, "notes": ["Each mass is that of one parabolic band with as many electrons and the same conductivity or Seebeck coefficient.", "The values without an axis are for grains of all orientations side by side.", "While one sign of carrier conducts, the coefficient depends on how the relaxation time changes with energy, and not on its length. The second set of values has scattering in proportion to the density of states, which in doped crystals missed measurements by more, nearly always falling short, and sometimes had the wrong sign.", "The highest power factor is sought among the dopings of 10¹⁷ to 10²¹ per cm³ that give the coefficient the carriers' own sign, and leave the Fermi level within 0.5 eV of the gap.", "Doping only moves the Fermi level in the static crystal's bands, which is crude at 10²¹ per cm³. Phonon drag and polarons are left out, and whether the crystal can be so doped or so heated isn't calculated.", "The remaining notes are on the crystal's structure and ground state.", "The gap in r²SCAN is typically 20 to 30% too narrow, by our tests."], "caution": "Some of these results are doubtful; see the notes after them.", "values": {"net_doping_per_cm3": [1e+18, 1e+19, 1e+20, 1e+21], "seebeck_coefficient_microvolt_per_K": {"300 K": [-410, -219, -72, null], "600 K": [-501, -305, -130, null], "900 K": [-555, -358, -173, null]}, "seebeck_coefficient_with_scattering_by_density_of_states_microvolt_per_K": {"300 K": [-364, -176, -45, null], "600 K": [-452, -257, -90, null], "900 K": [-503, -306, -126, null]}, "seebeck_coefficient_by_axis_microvolt_per_K": {"a": {"300 K": [-410, -219, -72, null], "600 K": [-500, -305, -129, null], "900 K": [-554, -357, -172, null]}, "c": {"300 K": [-410, -219, -73, null], "600 K": [-502, -306, -132, null], "900 K": [-557, -360, -176, null]}}, "conductivity_over_relaxation_time_1e18_per_ohm_m_s": {"300 K": [0.053, 0.52, 4.9, null], "600 K": [0.05, 0.5, 4.8, null], "900 K": [0.048, 0.48, 4.6, null]}, "conductivity_over_relaxation_time_by_axis_1e18_per_ohm_m_s": {"a": {"300 K": [0.054, 0.53, 5.0, null], "600 K": [0.051, 0.51, 4.9, null], "900 K": [0.049, 0.49, 4.7, null]}, "c": {"300 K": [0.05, 0.5, 4.8, null], "600 K": [0.048, 0.48, 4.7, null], "900 K": [0.047, 0.47, 4.5, null]}}, "fermi_level_above_the_conduction_band_bottom_eV": {"300 K": [-0.06, 0.01, 0.14, null], "600 K": [-0.17, -0.05, 0.12, null], "900 K": [-0.31, -0.12, 0.1, null]}, "conductivity_mass_in_electron_masses": {"300 K": [0.54, 0.54, 0.57, null], "600 K": [0.56, 0.56, 0.59, null], "900 K": [0.58, 0.59, 0.61, null]}, "seebeck_mass_in_electron_masses": {"300 K": [0.52, 0.52, 0.54, null], "600 K": [0.53, 0.53, 0.54, null], "900 K": [0.54, 0.54, 0.55, null]}, "highest_power_factor_over_relaxation_time_1e10_W_per_m_K2_s": {"300 K": 3.0, "600 K": 8.2, "900 K": 14}, "doping_at_that_power_factor_per_cm3": {"300 K": 3e+19, "600 K": 1e+20, "900 K": 2e+20}, "seebeck_coefficient_at_that_power_factor_microvolt_per_K": {"300 K": -133, "600 K": -133, "900 K": -139}, "gap_of_these_bands_eV": 2.7}, "structure": {"cell": {"a": 6.843, "c": 11.667}, "sites": [["K", "2a", 0, 0, 0], ["K", "2f", 0.5, 0.5, 0.25], ["K", "4i", 0, 0.5, 0.1531], ["Li", "4j", 0.3613, 0.3503, 0], ["N", "4j", 0.2979, 0.6457, 0], ["N", "8k", 0.1968, 0.7157, 0.3511], ["H", "8k", 0.0648, 0.6563, 0.3731], ["H", "8k", 0.1585, 0.8181, 0.2913], ["H", "8k", 0.2635, 0.3231, 0.4319]], "relaxed_in": "r²SCAN", "starting_structure": "a measured one from the Crystallography Open Database"}, "ground_state": {"method": "r²SCAN", "program": "dft", "energy_above_hull_meV_per_atom": 2, "magnetic_order": "none"}, "notes_on_the_results": {"notes": ["The bands have a gap of 2.70 eV, against a gap of 2.70 eV without spin–orbit coupling.", "Within 0.3 eV of their bottom, the conduction bands have minima at Γ (one valley).", "The sums count the calculated bands' states within 1.2 eV of the band edges, with BoltzTraP2's limit on the Fermi function's argument (fd._FD_XMAX) set to 60. For the second set, our script finds the mean squared velocity at each energy in bins of 0.005 meV, on up to eight randomly shifted k-meshes.", "BoltzTraP2 interpolated the bands from 297 k-points that symmetry leaves distinct, and misses further points near the edges by about 1 meV. The crystal's lattice planes lie up to 11.7 Å apart, so each k-point near a band edge was put on a line of 16 across the zone, at right angles to those planes. As a check, the sums were repeated with lines of half as many, and with a Fourier series that is smoother from one line to the next, each time with other random shifts. That changes the given tables of Seebeck coefficients and conductivities by 2% or less, with a coefficient's size taken as at least 86 μV/K and at most 500.", "A null Seebeck coefficient at one doping is where the Fermi level would lie over 0.5 eV beyond the gap, which wasn't calculated."]}, "run_times": {"this_property": ["r²SCAN+SOC single point with band energies, 3 runs (48 atoms, 16 k-points): from 17 s (bands at 17 k-points) to 99 s (bands at 65 k-points) on 16 vCPUs, summing to 2.3 min.", "r²SCAN+SOC single point with band energies, 2 runs (48 atoms, 16 k-points, bands at 120 k-points): 4.1 to 4.8 min each on 16 vCPUs (Intel Xeon).", "BoltzTraP2, band interpolation and Boltzmann transport, 3 runs (48 atoms, 14 bands): from 8 s to 10 s (both of those: 297 irreducible k-points) on 4 vCPUs (AMD EPYC), summing to 27 s.", "BoltzTraP2, band interpolation and search for valleys (48 atoms, 14 bands, 63 irreducible k-points): 2 s on 4 vCPUs (AMD EPYC).", "Together these used 3.0 vCPU-hours."]}}